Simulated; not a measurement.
{"formula": "MnAl", "space_group": "P4/nmm", "property": "altermagnetism and spin splitting", "method": {"name": "r²SCAN", "program": "dft", "known_error": "Its classing of a given order agreed with a second analysis for all 137 antiferromagnets in our tests, so it is as sure as the calculated order and structure."}, "notes": ["In the calculated order, spins are opposed in half of the Mn–Mn pairs at 2.62 Å and in half at 3.15 Å. The real crystal's pattern can be another.", "The remaining notes are on the crystal's structure and ground state.", "r²SCAN can give a metal moments that are too large, or that the real one lacks, and can choose the wrong order.", "r²SCAN's large moments on Mn made several metals' volumes over 5% too large in our tests."], "caution": "The crystal's structure or ground state is in some doubt; see the notes after the results.", "values": {"is_altermagnet": false, "largest_spin_moment_within_a_sphere_μB": 3.2}, "measured": ["Measured on MnAl (τ, P4/mmm): ordered moment 1.94 μB (for Mn)."], "structure": {"origin_choice": 2, "cell": {"a": 3.153, "c": 5.702}, "sites": [["Mn", "2c", 0.25, 0.25, 0.1204], ["Al", "2c", 0.25, 0.25, 0.6392]], "relaxed_in": "r²SCAN", "starting_structure": "a calculated one from the Alexandria database"}, "ground_state": {"method": "r²SCAN", "program": "dft", "energy_above_hull_meV_per_atom": 169, "magnetic_order": "antiferromagnetic"}, "notes_on_the_results": {"notes": ["It isn't an altermagnet, since a translation takes one spin's atoms to the other's, which makes the two spins' bands the same at every k-point. None of the orders that were searched is one.", "The remaining notes are on the crystal's structure and ground state.", "The crystal lies 169 meV per atom above another structure of this formula, one from the Materials Project in space group P4/mmm.", "In its magnetic order, a distortion strains the crystal by up to 1.3% and shifts atoms by up to 0.05 Å, which is averaged out in the structure that is given."]}}